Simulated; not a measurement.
{"material": "amorphous Ho₀.₆Al₀.₄O₁.₅ on 3C-SiC", "family": "amorphous insulators on silicon, germanium and other cubic channels", "design": {"channel": "3C-SiC", "host": "Ho", "guest": "Al", "share": 0.4, "nitrogen": 0}, "what": "one cell of amorphous Ho₀.₆Al₀.₄O₁.₅", "formula": "Al17Ho25O63", "method": "Quenched from the melt with the learned potential PET-MAD, which also gave the vibrations, and relaxed with its cell in r²SCAN (our DFT code). The gap with vibrations is from one snapshot, so its difference from the gap at rest is noisy. A gap is at Γ. It passes over one filled level for every 20 anions, and up to as many empty ones that are spread over fewer than ten atoms. The optical permittivity is from r²SCAN in VASP.", "check_against_measurements": {"summary": "This method failed its check, against internal photoemission from one group on 12 channels and photoemission from seven groups on silicon. Between channels, a change in the insulator's conduction edge over the channel's valence edge was 0.68 eV off (root mean square), where 0.5 was allowed and predicting no change gives 0.70. A change of insulator was 0.69 eV off for electrons, against 0.64, and 0.87 for holes, against 0.92. Without silica, both were about twice as far off as predicting no change. Against internal photoemission, the conduction edges of insulators other than silica lay 0.5 eV too low on silicon, on average, and 0.5 eV too high on germanium. Barriers for holes were 0.7 eV too high on average, and Al₂O₃'s and HfO₂'s on silicon 0.9 to 2.3 eV too high. Nine of the alloy channels weren't compared, SiGe among them. The channel's gap, which the barrier for electrons subtracts, is unchecked, as are the density, the permittivity and the bonds.", "properties": {}}, "known_limit": "Where our DFT code holds a lanthanide's 4f shell in the core, it uses pslibrary's PAW files with an added f projector. That projector was set by agreement with VASP, so a repeat in VASP isn't wholly independent.", "caveats": ["The learned potential treated Ho as Y. DFT has Ho with its 4f shell in the core, so the edges leave out any 4f levels.", "By our own rule, a cell is partly crystallised if its cations' strongest Bragg peak is over half a perfect crystal's. Glassy ones have 0.15 to 0.4 of it, and some lie between.", "The hybrid's gaps of these glasses can miss those of real films by about 2 eV either way. Silica's is 9.9 eV against a measured 8.9 (Afanas'ev and Stesmans, 2000)."], "quench_ps": 13.8, "partly_crystallised": false, "density_g_cm3": 6.46, "optical_permittivity_zz": 3.309, "gap_ev": {"r2scan": 4.094, "hse06": 5.129, "dielectric_dependent_pbe0": 6.351, "dielectric_dependent_pbe0_with_vibrations": 6.099}, "cations": {"Al": {"anions_around": 4.235, "median_bond_angstrom": 1.777}, "Ho": {"anions_around": 6.2, "median_bond_angstrom": 2.27}}, "largest_force_left_ev_angstrom": 0.017, "structure_from_learned_potential": {"lattice_angstrom": [[11.346, 0.0, 0.0], [0.0, 11.346, 0.0], [0.0, 0.0, 11.346]], "sites_fractional": [["O", 0.88, 0.2773, 0.5252], ["Al", 0.8955, 0.2727, 0.6778], ["Ho", 0.4986, 0.2489, 0.2507], ["Ho", 0.9684, 0.9438, 0.3533], ["Al", 0.2794, 0.9756, 0.6192], ["O", 0.0531, 0.1193, 0.4058], ["O", 0.4425, 0.1426, 0.0592], ["Al", 0.4614, 0.0483, 0.4635], ["O", 0.0849, 0.3873, 0.2881], ["O", 0.5025, 0.1242, 0.5934], ["Ho", 0.1095, 0.6513, 0.9471], ["O", 0.3761, 0.1299, 0.3647], ["O", 0.7309, 0.4968, 0.3383], ["Al", 0.501, 0.0117, 0.9917], ["O", 0.1507, 0.5574, 0.1183], ["O", 0.1413, 0.4839, 0.8422], ["O", 0.1707, 0.0709, 0.2041], ["O", 0.9771, 0.5698, 0.3499], ["O", 0.557, 0.8563, 0.6628], ["Ho", 0.622, 0.6417, 0.7019], ["O", 0.528, 0.6966, 0.8684], ["O", 0.2026, 0.1049, 0.6473], ["Al", 0.653, 0.3816, 0.7399], ["O", 0.647, 0.1365, 0.2118], ["O", 0.7059, 0.4925, 0.8375], ["O", 0.4287, 0.6706, 0.6167], ["O", 0.5706, 0.0546, 0.859], ["Ho", 0.7667, 0.0831, 0.8559], ["O", 0.7028, 0.0351, 0.6755], ["O", 0.6319, 0.4617, 0.6051], ["O", 0.9703, 0.8047, 0.21], ["Ho", 0.5743, 0.5749, 0.2056], ["Ho", 0.6962, 0.7776, 0.9594], ["Ho", 0.345, 0.5157, 0.5246], ["O", 0.5506, 0.3935, 0.1383], ["O", 0.8238, 0.1814, 0.0173], ["O", 0.5012, 0.5422, 0.4016], ["O", 0.3605, 0.9332, 0.4933], ["Ho", 0.234, 0.1617, 0.0489], ["O", 0.6894, 0.7076, 0.5281], ["Al", 0.9163, 0.1828, 0.4108], ["Ho", 0.0754, 0.0047, 0.778], ["O", 0.0547, 0.8363, 0.9092], ["O", 0.6954, 0.6096, 0.0618], ["O", 0.2128, 0.6059, 0.4101], ["O", 0.2893, 0.6883, 0.897], ["Ho", 0.2692, 0.9461, 0.305], ["Al", 0.4177, 0.6264, 0.9562], ["O", 0.8661, 0.2434, 0.2735], ["Ho", 0.6425, 0.9404, 0.2417], ["Ho", 0.1993, 0.229, 0.3515], ["Al", 0.175, 0.4096, 0.1573], ["O", 0.2326, 0.8151, 0.1603], ["O", 0.9406, 0.1535, 0.7691], ["Ho", 0.1206, 0.6943, 0.2607], ["Ho", 0.4862, 0.3167, 0.9727], ["O", 0.3897, 0.9047, 0.9783], ["Al", 0.7946, 0.1492, 0.1682], ["O", 0.5906, 0.2996, 0.4198], ["O", 0.0126, 0.6611, 0.7543], ["Ho", 0.3618, 0.222, 0.7037], ["Ho", 0.8953, 0.4282, 0.2335], ["O", 0.8845, 0.6687, 0.9433], ["O", 0.8414, 0.9165, 0.9223], ["O", 0.3248, 0.411, 0.6902], ["Ho", 0.0718, 0.7476, 0.5744], ["Al", 0.5461, 0.0075, 0.7081], ["O", 0.5908, 0.9726, 0.4314], ["O", 0.9517, 0.8802, 0.6962], ["Al", 0.9196, 0.7795, 0.8246], ["O", 0.2032, 0.8552, 0.6763], ["O", 0.1336, 0.8488, 0.4037], ["Ho", 0.9857, 0.9391, 0.0598], ["Al", 0.1066, 0.486, 0.4264], ["Ho", 0.7764, 0.8735, 0.6056], ["Al", 0.3791, 0.8197, 0.1102], ["Al", 0.6218, 0.4497, 0.4469], ["Al", 0.795, 0.5393, 0.9634], ["O", 0.3015, 0.2702, 0.8832], ["O", 0.2979, 0.3147, 0.1914], ["O", 0.9079, 0.8047, 0.4751], ["Ho", 0.8094, 0.6762, 0.3745], ["Al", 0.2815, 0.423, 0.8377], ["O", 0.1117, 0.3142, 0.0548], ["O", 0.6169, 0.9257, 0.0526], ["Ho", 0.3807, 0.8024, 0.7739], ["O", 0.8272, 0.0576, 0.448], ["O", 0.9512, 0.3906, 0.7561], ["O", 0.4437, 0.8908, 0.2365], ["O", 0.3858, 0.9967, 0.7341], ["Al", 0.0411, 0.5111, 0.7228], ["O", 0.8798, 0.4332, 0.0385], ["O", 0.2199, 0.3758, 0.4683], ["O", 0.0706, 0.5351, 0.5743], ["O", 0.0795, 0.0864, 0.9556], ["Ho", 0.9731, 0.2853, 0.9372], ["O", 0.4413, 0.676, 0.1003], ["O", 0.7445, 0.2618, 0.7132], ["Ho", 0.5191, 0.7767, 0.469], ["Ho", 0.6923, 0.1698, 0.5326], ["O", 0.8497, 0.0059, 0.1958], ["O", 0.3885, 0.4783, 0.9369], ["O", 0.529, 0.3069, 0.79], ["O", 0.6508, 0.7495, 0.2932], ["O", 0.7639, 0.7572, 0.7678]]}, "structure_after_r2scan": {"lattice_angstrom": [[11.412, 0.022, -0.048], [0.022, 11.206, 0.118], [-0.048, 0.118, 11.238]], "sites_fractional": [["O", 0.8786, 0.2767, 0.5229], ["Al", 0.8962, 0.2726, 0.6765], ["Ho", 0.4969, 0.2493, 0.2474], ["Ho", 0.9709, 0.9408, 0.3467], ["Al", 0.2782, 0.9827, 0.6253], ["O", 0.0527, 0.1143, 0.4077], ["O", 0.4549, 0.1609, 0.061], ["Al", 0.4617, 0.0486, 0.4665], ["O", 0.0848, 0.3835, 0.2854], ["O", 0.4995, 0.122, 0.5994], ["Ho", 0.1087, 0.6583, 0.9408], ["O", 0.3773, 0.1297, 0.3636], ["O", 0.7326, 0.4888, 0.3371], ["Al", 0.499, 0.0202, 0.0026], ["O", 0.1483, 0.5575, 0.1114], ["O", 0.1446, 0.4924, 0.8359], ["O", 0.1766, 0.0714, 0.2098], ["O", 0.9761, 0.5682, 0.344], ["O", 0.5544, 0.85, 0.6544], ["Ho", 0.6217, 0.6421, 0.6999], ["O", 0.5219, 0.7045, 0.8604], ["O", 0.2069, 0.1135, 0.6566], ["Al", 0.655, 0.3797, 0.7389], ["O", 0.648, 0.1374, 0.2099], ["O", 0.7048, 0.493, 0.8354], ["O", 0.4257, 0.6656, 0.5999], ["O", 0.5729, 0.0384, 0.8656], ["Ho", 0.7622, 0.0877, 0.851], ["O", 0.698, 0.0309, 0.6772], ["O", 0.6327, 0.4611, 0.6026], ["O", 0.9918, 0.8192, 0.1945], ["Ho", 0.5798, 0.5778, 0.2035], ["Ho", 0.6868, 0.7801, 0.9576], ["Ho", 0.3487, 0.5088, 0.511], ["O", 0.5506, 0.3999, 0.1402], ["O", 0.8349, 0.1693, 0.0173], ["O", 0.505, 0.5416, 0.3939], ["O", 0.3591, 0.935, 0.5017], ["Ho", 0.2434, 0.1502, 0.0492], ["O", 0.6884, 0.7053, 0.5281], ["Al", 0.9164, 0.1787, 0.4128], ["Ho", 0.0731, 0.0042, 0.7761], ["O", 0.0451, 0.8425, 0.9053], ["O", 0.6974, 0.6096, 0.0577], ["O", 0.216, 0.5945, 0.401], ["O", 0.2864, 0.7079, 0.8936], ["Ho", 0.2678, 0.9401, 0.3155], ["Al", 0.4122, 0.6416, 0.955], ["O", 0.869, 0.2402, 0.2716], ["Ho", 0.6503, 0.941, 0.2504], ["Ho", 0.1993, 0.2253, 0.3501], ["Al", 0.1755, 0.4072, 0.153], ["O", 0.253, 0.803, 0.1848], ["O", 0.9393, 0.1496, 0.7681], ["Ho", 0.1223, 0.6909, 0.2565], ["Ho", 0.4852, 0.3325, 0.9728], ["O", 0.3671, 0.947, 0.0286], ["Al", 0.7946, 0.1476, 0.1686], ["O", 0.5867, 0.2947, 0.4208], ["O", 0.0083, 0.6635, 0.7531], ["Ho", 0.3655, 0.2269, 0.7072], ["Ho", 0.8968, 0.4265, 0.2307], ["O", 0.8846, 0.6683, 0.9426], ["O", 0.8287, 0.9171, 0.9212], ["O", 0.3322, 0.4163, 0.6875], ["Ho", 0.062, 0.7537, 0.5756], ["Al", 0.5431, 0.9988, 0.7123], ["O", 0.5957, 0.9787, 0.4382], ["O", 0.9452, 0.8825, 0.6912], ["Al", 0.9117, 0.7812, 0.823], ["O", 0.1952, 0.86, 0.6721], ["O", 0.1299, 0.8428, 0.406], ["Ho", 0.9737, 0.9496, 0.051], ["Al", 0.1055, 0.4819, 0.4257], ["Ho", 0.7721, 0.8753, 0.5982], ["Al", 0.3945, 0.8282, 0.1324], ["Al", 0.6217, 0.4449, 0.4442], ["Al", 0.7969, 0.5383, 0.9612], ["O", 0.3069, 0.276, 0.8845], ["O", 0.3002, 0.3157, 0.1942], ["O", 0.9036, 0.805, 0.4688], ["Ho", 0.8077, 0.6646, 0.385], ["Al", 0.2824, 0.4289, 0.8339], ["O", 0.1185, 0.3072, 0.0519], ["O", 0.5968, 0.9122, 0.0682], ["Ho", 0.376, 0.7866, 0.741], ["O", 0.8262, 0.0534, 0.4495], ["O", 0.9533, 0.389, 0.7569], ["O", 0.4535, 0.8736, 0.275], ["O", 0.3856, 0.9839, 0.7417], ["Al", 0.0386, 0.5132, 0.7201], ["O", 0.8797, 0.4259, 0.0357], ["O", 0.2152, 0.3682, 0.4742], ["O", 0.0627, 0.5402, 0.5694], ["O", 0.0848, 0.0871, 0.9526], ["Ho", 0.9788, 0.2784, 0.9373], ["O", 0.4523, 0.6864, 0.0969], ["O", 0.7464, 0.2592, 0.712], ["Ho", 0.5194, 0.7771, 0.4582], ["Ho", 0.6908, 0.165, 0.5325], ["O", 0.8417, 0.9993, 0.1987], ["O", 0.3844, 0.492, 0.9332], ["O", 0.5351, 0.3023, 0.7941], ["O", 0.665, 0.7472, 0.2911], ["O", 0.7589, 0.7579, 0.7652]]}, "run_times": ["r²SCAN and HSE06 on the channel's crystal in our DFT code (8 atoms): 9 s on 16 vCPUs (AMD EPYC).", "melt, quench and vibrations of the glass with PET-MAD, 6 runs (105 atoms): 2,509 to 5,559 s each on 4 vCPUs (AMD EPYC).", "r²SCAN relaxation of the glass in our DFT code, 6 runs (105 atoms): 148 to 268 s each on 16 vCPUs (AMD EPYC, Intel Xeon).", "levels of the glass in our DFT code, once with HSE06 and twice with dielectric-dependent PBE0, 6 runs (105 atoms): 164 to 646 s each on 16 vCPUs (AMD EPYC, Intel Xeon).", "melt and quench of the insulator on the channel with PET-MAD, 10 runs (235 atoms): 558 to 3,200 s each on 16 vCPUs (AMD EPYC, Intel Xeon).", "r²SCAN relaxation of the stack in our DFT code, 10 runs (235 atoms): 97 to 312 s each on 16 vCPUs (AMD EPYC, Intel Xeon)."]}